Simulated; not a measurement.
{"material": "amorphous Sc₀.₆B₀.₄O₁.₅ on 4H-SiC", "family": "amorphous insulators on GaN and silicon carbide", "design": {"channel": "4H-SiC", "host": "Sc", "guest": "B", "share": 0.4, "nitrogen": 0}, "what": "one cell of amorphous Sc₀.₆B₀.₄O₁.₅", "formula": "Sc28B18O69", "method": "Quenched from the melt with the learned potential PET-MAD, which also gave the vibrations, and relaxed with its cell in r²SCAN (our DFT code). The gap with vibrations is from one snapshot, so its difference from the gap at rest is noisy. A gap is at Γ. It passes over one filled level for every 20 anions, and up to as many empty ones that are spread over fewer than ten atoms. The optical permittivity is from r²SCAN in VASP.", "check_against_measurements": {"summary": "Barriers for holes were compared with 18 photoemission values from three groups, mostly of simple oxides on GaN. A change of insulator within one group's values was 0.63 eV off, against 1.03 eV for predicting no change, but among the metal oxides alone it was hardly better than predicting no change. Barriers for electrons failed the same check (1.6 eV off, no better than no change), and oxynitrides, the interface's own dipole and the other properties are unchecked.", "properties": {"barrier for holes": {"bar": "missed, with an error in a change of 0.63 eV, where 0.5 was allowed and predicting no change gives 1.03", "least_change_taken_as_resolved": "0.65 eV"}}, "failed": {"barrier for electrons": "an error in a change of 1.63 eV, against a bar of 0.50 and 1.60 for predicting no change"}}, "known_limit": "Against 12 measured cases on GaN and SiC, ten of this method's conduction edges were within about 0.8 eV, as often high as low. MgO's was about 3 eV too low, and that of an oxide of Al and Ti 1.5 eV too high. So a change in the barrier for electrons between insulators was no better than predicting none.", "caveats": ["By our own rule, a cell is partly crystallised if its cations' strongest Bragg peak is over half a perfect crystal's. Glassy ones have 0.15 to 0.4 of it, and some lie between.", "The hybrid's gaps of these glasses can miss those of real films by about 2 eV either way. Silica's is 9.9 eV against a measured 8.9 (Afanas'ev and Stesmans, 2000), and MgO's barriers on GaN are 2.3 eV for holes and 0.1 for electrons, against a measured 1.2 and 2.8 (Supardan and colleagues, 2019)."], "quench_ps": 14.4, "partly_crystallised": false, "density_g_cm3": 2.568, "optical_permittivity_zz": 2.94, "gap_ev": {"r2scan": 4.74, "hse06": 6.075, "dielectric_dependent_pbe0": 7.573, "dielectric_dependent_pbe0_with_vibrations": 7.17}, "cations": {"B": {"anions_around": 3.111, "median_bond_angstrom": 1.386}, "Sc": {"anions_around": 5.893, "median_bond_angstrom": 2.114}}, "largest_force_left_ev_angstrom": 0.028, "structure_from_learned_potential": {"lattice_angstrom": [[11.848, 0.0, 0.0], [0.0, 11.848, 0.0], [0.0, 0.0, 11.848]], "sites_fractional": [["O", 0.0159, 0.7153, 0.5177], ["O", 0.7872, 0.5755, 0.7596], ["O", 0.663, 0.6893, 0.3811], ["O", 0.3225, 0.612, 0.8284], ["B", 0.0163, 0.1155, 0.6999], ["O", 0.5997, 0.7624, 0.5835], ["O", 0.4649, 0.3053, 0.9318], ["B", 0.1643, 0.0355, 0.5688], ["Sc", 0.9335, 0.4935, 0.2512], ["B", 0.9733, 0.6018, 0.5075], ["O", 0.3669, 0.8052, 0.4656], ["B", 0.5853, 0.627, 0.3206], ["Sc", 0.1769, 0.9833, 0.2994], ["O", 0.7917, 0.1418, 0.8642], ["B", 0.1774, 0.5744, 0.4973], ["O", 0.3224, 0.1253, 0.9832], ["B", 0.1325, 0.3588, 0.8331], ["Sc", 0.0503, 0.3512, 0.0684], ["Sc", 0.899, 0.0039, 0.8552], ["B", 0.8544, 0.5219, 0.6827], ["O", 0.9032, 0.4188, 0.6899], ["O", 0.8738, 0.5821, 0.5815], ["O", 0.6964, 0.1951, 0.0375], ["O", 0.8573, 0.8316, 0.4154], ["Sc", 0.8001, 0.7565, 0.8052], ["Sc", 0.3088, 0.3295, 0.0258], ["O", 0.9369, 0.2308, 0.0889], ["O", 0.2067, 0.5803, 0.3861], ["O", 0.6266, 0.7875, 0.7833], ["O", 0.4756, 0.6658, 0.3339], ["O", 0.4353, 0.9519, 0.8623], ["B", 0.3906, 0.9886, 0.7598], ["O", 0.5645, 0.4742, 0.871], ["Sc", 0.3073, 0.7198, 0.3303], ["Sc", 0.9961, 0.7397, 0.3417], ["O", 0.0417, 0.63, 0.1971], ["Sc", 0.3292, 0.6215, 0.009], ["Sc", 0.1508, 0.7789, 0.1384], ["O", 0.4649, 0.7085, 0.9252], ["O", 0.8833, 0.8191, 0.2233], ["O", 0.9302, 0.99, 0.0226], ["O", 0.1463, 0.281, 0.4764], ["O", 0.6784, 0.4676, 0.0801], ["O", 0.5393, 0.8886, 0.2572], ["B", 0.5621, 0.7554, 0.6948], ["Sc", 0.7745, 0.7204, 0.5195], ["O", 0.4557, 0.7086, 0.7157], ["O", 0.8219, 0.6708, 0.9665], ["O", 0.0325, 0.364, 0.8896], ["O", 0.1473, 0.9226, 0.5658], ["Sc", 0.8512, 0.842, 0.0488], ["Sc", 0.464, 0.1398, 0.8983], ["Sc", 0.9792, 0.6118, 0.0097], ["Sc", 0.1119, 0.8025, 0.8822], ["O", 0.2965, 0.3443, 0.2102], ["Sc", 0.1768, 0.5895, 0.7445], ["O", 0.7962, 0.373, 0.9091], ["O", 0.0704, 0.5218, 0.5301], ["O", 0.0809, 0.6219, 0.8778], ["O", 0.2454, 0.7789, 0.9973], ["B", 0.4209, 0.6774, 0.8244], ["B", 0.7039, 0.1337, 0.943], ["O", 0.6072, 0.5407, 0.2506], ["B", 0.2248, 0.2548, 0.2175], ["O", 0.8313, 0.8023, 0.6457], ["O", 0.4563, 0.9119, 0.0753], ["O", 0.7639, 0.8913, 0.9061], ["O", 0.9266, 0.5901, 0.394], ["O", 0.2187, 0.2958, 0.8773], ["O", 0.1461, 0.4115, 0.7291], ["O", 0.2779, 0.6476, 0.1751], ["O", 0.0184, 0.7778, 0.0334], ["O", 0.0297, 0.0388, 0.2804], ["Sc", 0.9982, 0.8489, 0.646], ["Sc", 0.2756, 0.8047, 0.6093], ["Sc", 0.898, 0.281, 0.8137], ["Sc", 0.7177, 0.5171, 0.9172], ["O", 0.9237, 0.4671, 0.0798], ["O", 0.194, 0.4652, 0.0505], ["B", 0.1882, 0.193, 0.4235], ["Sc", 0.7931, 0.3248, 0.0751], ["O", 0.0246, 0.1362, 0.8258], ["B", 0.4893, 0.4209, 0.9356], ["O", 0.167, 0.223, 0.1218], ["B", 0.649, 0.893, 0.2117], ["O", 0.7734, 0.4193, 0.2445], ["O", 0.9693, 0.2191, 0.6558], ["O", 0.3434, 0.8718, 0.2385], ["B", 0.821, 0.8605, 0.3104], ["Sc", 0.025, 0.0846, 0.1238], ["O", 0.416, 0.4729, 0.0116], ["B", 0.6872, 0.4783, 0.194], ["O", 0.1858, 0.9631, 0.8763], ["O", 0.0644, 0.3971, 0.244], ["Sc", 0.2059, 0.1213, 0.8331], ["O", 0.1706, 0.9634, 0.1266], ["O", 0.9583, 0.8387, 0.8163], ["O", 0.1484, 0.8112, 0.3143], ["O", 0.722, 0.9192, 0.2988], ["Sc", 0.5272, 0.7999, 0.4309], ["O", 0.6141, 0.06, 0.9183], ["O", 0.9557, 0.0145, 0.6805], ["O", 0.2019, 0.0825, 0.4677], ["Sc", 0.0502, 0.3529, 0.5962], ["Sc", 0.197, 0.498, 0.2218], ["B", 0.443, 0.8905, 0.1861], ["O", 0.2231, 0.1825, 0.3107], ["O", 0.2418, 0.6177, 0.5803], ["O", 0.3685, 0.1051, 0.7576], ["Sc", 0.2975, 0.9511, 0.0048], ["O", 0.1493, 0.7617, 0.719], ["O", 0.1409, 0.1048, 0.66], ["O", 0.6772, 0.8673, 0.1058], ["O", 0.3691, 0.923, 0.6715], ["Sc", 0.5856, 0.8847, 0.9376]]}, "structure_after_r2scan": {"lattice_angstrom": [[11.826, -0.276, 0.329], [-0.276, 11.504, -0.197], [0.329, -0.197, 12.174]], "sites_fractional": [["O", 0.0214, 0.7179, 0.5175], ["O", 0.7828, 0.5673, 0.7589], ["O", 0.6509, 0.6562, 0.3987], ["O", 0.3239, 0.6085, 0.8355], ["B", 0.0284, 0.1167, 0.7074], ["O", 0.6023, 0.7668, 0.5837], ["O", 0.4654, 0.3035, 0.9362], ["B", 0.1714, 0.0418, 0.5681], ["Sc", 0.9285, 0.498, 0.2548], ["B", 0.9756, 0.5981, 0.5088], ["O", 0.38, 0.8175, 0.4591], ["B", 0.5768, 0.6176, 0.3209], ["Sc", 0.1738, 0.9943, 0.2879], ["O", 0.804, 0.1427, 0.8696], ["B", 0.1828, 0.5808, 0.4912], ["O", 0.3148, 0.13, 0.9852], ["B", 0.1398, 0.3666, 0.8399], ["Sc", 0.054, 0.3538, 0.0746], ["Sc", 0.9066, 0.9987, 0.8651], ["B", 0.8584, 0.5171, 0.6859], ["O", 0.9145, 0.4189, 0.6982], ["O", 0.8785, 0.5739, 0.5871], ["O", 0.6872, 0.2021, 0.0284], ["O", 0.8418, 0.8182, 0.4135], ["Sc", 0.7938, 0.7541, 0.7999], ["Sc", 0.3088, 0.3277, 0.0305], ["O", 0.934, 0.2279, 0.0824], ["O", 0.2156, 0.5966, 0.3839], ["O", 0.6284, 0.7969, 0.7773], ["O", 0.4824, 0.684, 0.317], ["O", 0.4313, 0.9482, 0.8633], ["B", 0.3992, 0.9884, 0.7636], ["O", 0.5567, 0.4756, 0.86], ["Sc", 0.312, 0.7489, 0.3202], ["Sc", 0.9969, 0.7445, 0.3529], ["O", 0.0487, 0.632, 0.2254], ["Sc", 0.3214, 0.6199, 0.0119], ["Sc", 0.1302, 0.7683, 0.1359], ["O", 0.4664, 0.7172, 0.9241], ["O", 0.8752, 0.8021, 0.2228], ["O", 0.9376, 0.9705, 0.0229], ["O", 0.1571, 0.2924, 0.4778], ["O", 0.6722, 0.4639, 0.0769], ["O", 0.5322, 0.9176, 0.2471], ["B", 0.5636, 0.7606, 0.693], ["Sc", 0.7717, 0.704, 0.5244], ["O", 0.4581, 0.7069, 0.7196], ["O", 0.805, 0.6607, 0.9548], ["O", 0.039, 0.3827, 0.8987], ["O", 0.1588, 0.9245, 0.5683], ["Sc", 0.846, 0.8192, 0.048], ["Sc", 0.4681, 0.134, 0.9092], ["Sc", 0.9546, 0.5726, 0.9585], ["Sc", 0.1062, 0.7925, 0.8825], ["O", 0.292, 0.3557, 0.2101], ["Sc", 0.1947, 0.5905, 0.7355], ["O", 0.8165, 0.3925, 0.915], ["O", 0.074, 0.522, 0.5229], ["O", 0.0749, 0.6128, 0.849], ["O", 0.2324, 0.7726, 0.995], ["B", 0.4228, 0.6789, 0.8273], ["B", 0.7059, 0.1343, 0.9382], ["O", 0.5904, 0.5285, 0.2472], ["B", 0.2203, 0.2611, 0.2203], ["O", 0.8374, 0.7935, 0.6442], ["O", 0.4529, 0.9365, 0.0713], ["O", 0.7647, 0.8861, 0.9126], ["O", 0.92, 0.5866, 0.4043], ["O", 0.2196, 0.3045, 0.8863], ["O", 0.1568, 0.4059, 0.7331], ["O", 0.2774, 0.6655, 0.1734], ["O", 0.0049, 0.7355, 0.0273], ["O", 0.0219, 0.0424, 0.277], ["Sc", 0.0082, 0.842, 0.6524], ["Sc", 0.2855, 0.8133, 0.6027], ["Sc", 0.9105, 0.2844, 0.8186], ["Sc", 0.7051, 0.5138, 0.9161], ["O", 0.9312, 0.4708, 0.0879], ["O", 0.1974, 0.4752, 0.0568], ["B", 0.191, 0.1993, 0.4229], ["Sc", 0.7958, 0.3293, 0.0743], ["O", 0.0348, 0.144, 0.8294], ["B", 0.485, 0.4229, 0.9324], ["O", 0.1622, 0.2233, 0.1292], ["B", 0.637, 0.8811, 0.2091], ["O", 0.7628, 0.4204, 0.2348], ["O", 0.9789, 0.2166, 0.6645], ["O", 0.3381, 0.9137, 0.2386], ["B", 0.8062, 0.8317, 0.3101], ["Sc", 0.0201, 0.0802, 0.1255], ["O", 0.4156, 0.4774, 0.0111], ["B", 0.6752, 0.4729, 0.1888], ["O", 0.182, 0.9626, 0.8797], ["O", 0.0568, 0.3995, 0.2448], ["Sc", 0.2134, 0.1239, 0.8355], ["O", 0.1572, 0.9567, 0.1217], ["O", 0.9574, 0.828, 0.8174], ["O", 0.1481, 0.8223, 0.3126], ["O", 0.6974, 0.871, 0.3045], ["Sc", 0.5435, 0.8023, 0.4299], ["O", 0.6191, 0.0559, 0.9076], ["O", 0.9686, 0.0088, 0.693], ["O", 0.1985, 0.0874, 0.4645], ["Sc", 0.0606, 0.3551, 0.6026], ["Sc", 0.1913, 0.5122, 0.2285], ["B", 0.4397, 0.9251, 0.1817], ["O", 0.2202, 0.1883, 0.3098], ["O", 0.2486, 0.6188, 0.5734], ["O", 0.38, 0.108, 0.7685], ["Sc", 0.2885, 0.9492, 0.0039], ["O", 0.1625, 0.7656, 0.7197], ["O", 0.1537, 0.1122, 0.6615], ["O", 0.6717, 0.8527, 0.1067], ["O", 0.3876, 0.9252, 0.6713], ["Sc", 0.583, 0.88, 0.9366]]}, "run_times": ["r²SCAN and HSE06 on the channel's crystal in our DFT code (8 atoms): 8 s on 16 vCPUs (Intel Xeon).", "melt, quench and vibrations of the glass with PET-MAD, 6 runs (115 atoms): 1,455 to 3,035 s each on 4 vCPUs (AMD EPYC, Intel Xeon).", "r²SCAN relaxation of the glass in our DFT code, 6 runs (115 atoms): 181 to 1,124 s each on 16 vCPUs (AMD EPYC, Intel Xeon).", "levels of the glass in our DFT code, once with HSE06 and twice with dielectric-dependent PBE0, 6 runs (115 atoms): 339 to 747 s each on 16 vCPUs (AMD EPYC, Intel Xeon).", "melt and quench of the insulator on the channel with PET-MAD, 10 runs (285 atoms): 635 to 2,278 s each on 16 vCPUs (AMD EPYC, Intel Xeon).", "r²SCAN relaxation of the stack in our DFT code, 10 runs (381 atoms): 304 to 565 s each on 16 vCPUs (AMD EPYC, Intel Xeon)."]}